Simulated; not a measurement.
{"formula": "LiSrMgSn2", "space_group": "I-4m2", "property": "orbital make-up of the electronic states", "method": {"name": "r²SCAN, with Löwdin's projections of the states", "program": "our DFT code", "known_error": "In our tests on 61 crystals, our DFT code and VASP agreed within 0.05 eV on a centre and 1 point on a share nine times in ten, but another choice of orbitals often changes a share by 10 to 60% of itself, and typically moves a centre by 0.1 eV, or by 0.3 for an early metal's d and 0.7 for a metal's p."}, "notes": ["Our DFT code projects the states on free atoms' orbitals, made orthogonal by Löwdin's method, and our own script averages over energy, so counts and shares are approximate.", "A shell's centre is the mean energy of the middle 80% of its filled states, over all its element's atoms, and its marks are the means around their 10% and 90% points. Its count includes its share of the bonds, so a formally empty shell has one too.", "Energies are from the Fermi level, and states are counted down to −17 eV. A shell may have gaps between its marks, so its centre is a mean and needn't be a level. Weight in a distant band can pull a mark far out, and the centre too.", "Densities of states are of both spins, and are converged to about 5%, except beside narrow peaks and in dips. Those at the Fermi level are averaged over about 0.1 eV, so beside a steep edge they take in its tail.", "The rest of the states lies in shells that aren't named, such as most elements' outer s, or in no orbital, as between the atoms. Most metals' empty p shells aren't projected on, so their neighbours' counts and shares take in part of that weight.", "The empty d shell of Sr is projected on for the shares, and not for the counts.", "The d shell of Sr is wide enough to take in part of the neighbours' states, so its weight at the Fermi level can be too high.", "These states are calculated without spin–orbit coupling, which would split Sn 5p."], "values": {"filled_shells": {"Sn 5s": {"electrons_per_atom": 1.6, "centre_eV": -7.35, "lower_mark_eV": -8.6, "upper_mark_eV": -4.3}, "Sn 5p": {"electrons_per_atom": 3.8, "centre_eV": -1.9, "lower_mark_eV": -4.2, "upper_mark_eV": -0.6}}, "states_at_the_fermi_level_per_eV_per_atom": 0.24, "mean_states_per_eV_per_atom_in_ranges_from_the_fermi_level": {"−1.5 to 0 eV": 0.5, "−0.3 to 0 eV": 0.27, "0 to 0.3 eV": 0.23, "0 to 1.5 eV": 0.3}, "shares_at_the_fermi_level_percent": {"Sn 5p": 71, "Sr 4d": 17, "Sn 5s": 3, "the rest": 9}, "states_at_the_fermi_level_per_eV_per_atom_of_its_element": {"Sr 4d": 0.2, "Sn 5s": 0.016, "Sn 5p": 0.42}}, "structure": {"cell": {"a": 4.669, "c": 12.394}, "sites": [["Li", "2a", 0, 0, 0], ["Sr", "2c", 0, 0.5, 0.25], ["Mg", "2b", 0, 0, 0.5], ["Sn", "4f", 0, 0.5, 0.6363]], "relaxed_in": "r²SCAN", "starting_structure": "a calculated one from the Alexandria database"}, "ground_state": {"method": "r²SCAN", "program": "our DFT code", "energy_above_hull_meV_per_atom": 0, "magnetic_order": "none"}, "notes_on_the_results": {"notes": ["Within 1.5 eV of the Fermi level the density of states, per eV and atom and averaged over about 0.1 eV, is highest (0.86) at −1.15 eV. It stays above half of that from −2.63 to −0.68 eV, which reaches beyond those 1.5 eV. Within 1.5 eV of the Fermi level it is lowest (0.22) at +0.35 eV."]}, "run_times": {"this_property": ["Our DFT code, r²SCAN single point with density of states, 2 runs (5 atoms, 8×8×8 k-mesh, 15×15×15 k-mesh for the density of states): 67 to 68 s each on 4 vCPUs (Intel Xeon).", "Of these, the runs added for the analysis of the shells (methods run: r²SCAN) used 4.5 vCPU-minutes.", "Of these, the runs added for the analysis of the Fermi level (methods run: r²SCAN) used 4.5 vCPU-minutes.", "A calculation may also rest on runs that weren't added for it."]}}